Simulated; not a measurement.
{"formula": "VRuBi", "space_group": "P4/nmm", "property": "one free layer's structure and bands, and the energy to peel it off the crystal", "method": {"name": "r²SCAN+rVV10", "program": "dft", "known_error": "In our tests its exfoliation energies lay within the wide scatter of measurements for three crystals and 35% under the one measurement for a fourth, and of gapless layers only graphene has been compared, whose work function it put 0.3 eV too low."}, "notes": ["The layer's values leave out spin–orbit coupling.", "The layer was relaxed with about 14 Å of vacuum between its images, keeping its symmetry, and wasn't tested for distortions or unstable vibrations. Its cell is converged to about 0.3% by its stress, with any steps made between relaxations in fixed cells.", "The space group and the ground state are the bulk crystal's, as are the sizes of the errors in the later notes, though their warnings about the method hold for the layer too."], "caution": "Some of these results are doubtful; see the notes after them.", "values": {"exfoliation_energy_meV_per_Å2": 34.8, "exfoliation_energy_meV_per_atom": 55, "layer_band_gap_eV": 0.0, "layer_states_at_fermi_level_per_eV_per_atom": 0.59, "layer_work_function_eV": 3.53, "layer_magnetic_order": "none", "layer_thickness_between_outermost_nuclei_Å": 8.1, "layer_strain_when_freed_percent": 0.0, "layer_spacing_in_the_crystal_Å": 11.66, "shortest_contact_between_layers_Å": 4.14}, "structure": {"free_layer": {"layer_group_in_its_standard_setting": "p4/nmm", "cell": {"a": 3.08, "b": 3.08, "gamma": 90.0}, "columns": ["element", "x", "y", "height_Å"], "atoms": [["V", 0.5, 0.5, -0.74], ["V", 0.0, 0.0, 0.74], ["Ru", 0.0, 0.0, -2.119], ["Ru", 0.5, 0.5, 2.119], ["Bi", 0.5, 0.5, -4.048], ["Bi", 0.0, 0.0, 4.048]], "relaxed_in": "r²SCAN+rVV10"}, "bulk_crystal": {"origin_choice": 2, "cell": {"a": 3.08, "c": 11.66}, "sites": [["V", "2c", 0.25, 0.25, 0.0641], ["Ru", "2c", 0.25, 0.25, 0.8191], ["Bi", "2c", 0.25, 0.25, 0.3488]], "relaxed_in": "r²SCAN+rVV10", "starting_structure": "a calculated one from the Alexandria database"}}, "ground_state": {"method": "r²SCAN+rVV10", "program": "dft", "energy_above_hull_meV_per_atom": 115, "magnetic_order": "none"}, "notes_on_the_results": {"notes": ["The shortest contact between the crystal's layers is Bi–Bi, which may be partly a chemical bond, unlike those in the van der Waals crystals of our tests."]}, "run_times": {"this_property": ["r²SCAN+rVV10 single point, 5 runs (6 atoms): from 9 s (324 k-points, cell with vacuum) to 53 s (1,944 k-points) on 4 vCPUs (Intel Xeon), summing to 3.1 min.", "r²SCAN+rVV10 single point (6 atoms, 1,944 k-points): 16 s on 16 vCPUs (AMD EPYC).", "r²SCAN+rVV10 relaxation in a fixed cell, 2 runs (6 atoms, 324 k-points, cell with vacuum): 8 s (5 steps) and 8 s (4 steps) on 16 vCPUs (AMD EPYC).", "r²SCAN+rVV10 single point with band energies (6 atoms, 324 k-points, bands at 126 k-points, cell with vacuum): 19 s on 16 vCPUs (Intel Xeon).", "Together these used 26 vCPU-minutes."]}}